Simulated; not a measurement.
{"formula": "Rb2MgHgF6", "space_group": "Fm-3m", "property": "elastic stiffness", "method": {"name": "r²SCAN, from the stresses under strains of about 1% with the atoms relaxed, at 0 K", "program": "dft", "known_error": "In our tests of r²SCAN on semiconductors and insulators without moments, the bulk modulus was typically 6% from the measured one (167 crystals), and the shear modulus 4%, mostly too high (57)."}, "notes": ["The constants are the independent ones, in Voigt's notation.", "The first three moduli are a polycrystal's, as Hill's means of Reuss's and Voigt's bounds, and they give the sound speeds and the Debye temperature. The hydrostatic bulk modulus is a single crystal's, in the limit of zero pressure. The minimum conductivity is Cahill's estimate of what vibrations alone would carry in the same solid fully disordered, at high temperature, and isn't the crystal's.", "An elastically stable crystal can still have unstable vibrations.", "The values leave out spin–orbit coupling.", "The remaining notes are on the crystal's structure and ground state.", "The gap of a halide in r²SCAN is typically 25 to 35% too narrow, by our tests.", "With spin–orbit coupling a gap in r²SCAN is usually too narrow, so it needn't be nearer the real one than the gap without."], "structure": {"cell": {"a": 8.562}, "sites": [["Rb", "8c", 0.25, 0.25, 0.25], ["Mg", "4a", 0, 0, 0], ["Hg", "4b", 0.5, 0.5, 0.5], ["F", "24e", 0.2323, 0, 0]], "relaxed_in": "r²SCAN", "starting_structure": "a calculated one from the Alexandria database"}, "values": {"bulk_modulus_GPa": 67.9, "shear_modulus_GPa": 26.3, "young_modulus_GPa": 69.9, "poisson_ratio": 0.33, "elastically_stable": true, "elastic_constants_GPa": {"C11": 111, "C12": 46.5, "C44": 23.0}, "density_g_per_cm3": 5.4, "hydrostatic_bulk_modulus_GPa": 67.9, "bulk_modulus_bounds_GPa": [67.9, 67.9], "shear_modulus_bounds_GPa": [26.0, 26.7], "universal_anisotropy_index": 0.14, "bulk_over_shear_modulus": 2.58, "young_moduli_along_x_y_z_GPa": [83.4, 83.4, 83.4], "linear_compressibilities_along_x_y_z_per_TPa": [4.9, 4.9, 4.9], "longitudinal_sound_speed_km_per_s": 4.37, "transverse_sound_speed_km_per_s": 2.21, "mean_sound_speed_km_per_s": 2.48, "debye_temperature_K": 294, "minimum_lattice_thermal_conductivity_W_per_m_K": 0.78}, "ground_state": {"method": "r²SCAN", "program": "dft", "energy_above_hull_meV_per_atom": 0, "magnetic_order": "none"}, "run_times": {"this_property": ["r²SCAN relaxation in a fixed cell for the elastic constants, 2 runs (10 atoms, 5×5×5 k-mesh, 4 steps): 19 to 23 s each on 4 vCPUs (Intel Xeon)."]}}